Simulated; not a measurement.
{"formula": "HoOF", "space_group": "R-3m", "property": "dielectric response", "method": {"name": "r²SCAN perturbation theory, at 0 K", "program": "our DFT code", "known_error": "In our tests against measurements, in r²SCAN, electronic permittivities of main-group and closed-shell compounds were typically 4% too high (65 crystals), and static ones under 20 were 4% off (85, mostly measured at room temperature); in oxides with 4f in the core, three electronic ones were within 7% and four static ones under 30 were 1 to 22% off."}, "notes": ["The indices and the reflectance, at normal incidence, hold well below the gap and above the vibrations, and the polarisability is by Clausius and Mossotti's relation. A single permittivity is a mean over directions, and the single index and the reflectance follow from the mean electronic permittivity. The principal indices are listed lowest first, and the birefringence is their spread.", "Tensors have x along a and y in the plane of a and b, and a Born tensor is that of the atom at its site's listed position, with a row for each direction of the field.", "The listed frequencies are harmonic, at Γ and transverse, with each degenerate set given once. Stability away from Γ wasn't calculated.", "The remaining notes are on the crystal's structure and ground state.", "Ho is calculated as trivalent, with its 4f electrons held in the core, so their moment and levels are left out. Its PAW file is pslibrary's, regenerated with an added f projector that was set by agreement with VASP.", "The gap in r²SCAN is usually too narrow, but the 4f levels that are left out, above all Pr's and Tb's, can really lie inside a wide gap, and make the real one narrower still."], "caution": "The crystal's structure or ground state is in some doubt; see the notes after the results.", "structure": {"cell": {"a": 3.765, "c": 18.729}, "sites": [["Ho", "6c", 0, 0, 0.2416], ["O", "6c", 0, 0, 0.1212], ["F", "6c", 0, 0, 0.3695]], "relaxed_in": "r²SCAN", "starting_structure": "a calculated one from the Materials Project"}, "values": {"static_permittivity": 12.2, "electronic_permittivity": 3.25, "ionic_permittivity": 8.98, "refractive_index": 1.8, "principal_refractive_indices": [1.763, 1.821, 1.821], "birefringence": 0.058, "reflectance_below_the_gap": 0.082, "electronic_polarisability_Å3_per_formula_unit": 3.92, "static_permittivity_tensor": [[12.4, 0, 0], [0, 12.4, 0], [0, 0, 11.8]], "electronic_permittivity_tensor": [[3.31, 0, 0], [0, 3.31, 0], [0, 0, 3.11]], "born_charges_e": [{"site": "Ho", "mean": 3.7, "tensor": [[3.76, 0, 0], [0, 3.76, 0], [0, 0, 3.56]]}, {"site": "O", "mean": -2.24, "tensor": [[-2.4, 0, 0], [0, -2.4, 0], [0, 0, -1.9]]}, {"site": "F", "mean": -1.46, "tensor": [[-1.36, 0, 0], [0, -1.36, 0], [0, 0, -1.66]]}], "infrared_active_frequencies_cm-1": [222, 236, 429, 493], "permittivity_that_each_adds": [4.84, 2.75, 1.24, 0.16], "other_optical_frequencies_cm-1": [104, 186, 314, 355, 482, 490], "highest_polar_longitudinal_frequency_cm-1": 588}, "measured": ["Measured on HoOF (phase not stated): refractive index 1.785 (at 589 nm)."], "ground_state": {"method": "r²SCAN", "program": "our DFT code", "energy_above_hull_meV_per_atom": 0, "magnetic_order_without_4f_moments": "none"}, "notes_on_the_results": {"notes": ["Of the 8.98 that the ions add to the mean permittivity, 4.84 comes from the vibration at 222 cm⁻¹ (kinetic energy 81% F and 14% Ho), 2.75 from that at 236 cm⁻¹ (72% F, 16% Ho and 12% O) and 1.24 from that at 429 cm⁻¹ (87% O). The polar vibrations' mean frequency, weighted by what each adds and taken over inverse squares, is 241 cm⁻¹.", "The lowest optical vibration's kinetic energy is 98% Ho, and the highest one's 80% O and 18% F.", "The structure's symmetry forbids piezoelectricity.", "The remaining notes are on the crystal's structure and ground state.", "Only estimates put some other structures of this formula higher, so one may still be lower. They rest on stored DFT results in VASP's r²SCAN, shifted by a fit to the scale of our DFT code's r²SCAN. Only the shift depends on structures that a learned potential relaxed."]}, "run_times": {"this_property": ["Our DFT code, r²SCAN DFPT Γ-point phonons, permittivity and Born charges with their ground state (6 atoms, 108 k-points): 51 s on 4 vCPUs (AMD EPYC)."]}}